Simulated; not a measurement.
{"formula": "Sc2IrGe", "space_group": "P2_1/m", "property": "Bader charges", "method": {"name": "r²SCAN, with Bader's analysis of the density", "program": "our DFT code", "known_error": "In our tests on over 100 crystals, our DFT code's and VASP's mean charges of an element differed by 0.01 e in the median, and by about 0.3 e at most, in perchlorates, where our DFT code's match a calculation with all the electrons."}, "notes": ["A Bader charge is not an oxidation state: in a salt it's usually smaller, and in an alloy it also counts how the atoms share the space.", "Our own script averages the atoms' charges, and gives any maximum of the density on a bond between two like atoms of a non-metal or metalloid to those atoms.", "Electrons between the atoms, as in an electride, count as an atom's unless the density has a maximum there.", "The values leave out spin–orbit coupling."], "structure": {"cell": {"a": 5.455, "b": 4.329, "c": 6.671, "beta": 110.73}, "sites": [["Sc", "2e", 0.1848, 0.25, 0.43], ["Sc", "2e", 0.2314, 0.25, 0.9121], ["Ir", "2e", 0.645, 0.25, 0.296], ["Ge", "2e", 0.6733, 0.25, 0.7829]], "relaxed_in": "r²SCAN", "starting_structure": "a calculated one from the Alexandria database"}, "values": {"mean_charges_e": {"Sc": 1.58, "Ir": -2.06, "Ge": -1.09}, "mean_basin_volumes_Å3": {"Sc": 11.0, "Ir": 27.9, "Ge": 23.8}}, "ground_state": {"method": "r²SCAN", "program": "our DFT code", "energy_above_hull_meV_per_atom": 72, "magnetic_order": "none"}, "run_times": {"this_property": ["Our DFT code, r²SCAN single point with Bader charges (8 atoms, 560 k-points): 17 s on 16 vCPUs (AMD EPYC)."]}}